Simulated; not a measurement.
{"formula": "Y2ZnMnO6", "space_group": "P2_1/c", "property": "band gap", "method": {"name": "HSE06, without phonons or spin–orbit coupling", "program": "dft", "known_error": "In our tests on 44 magnetic insulators of 3d metals, HSE06 missed the measured gap, mostly an edge of absorption, by 0.7 eV on average, and was usually too wide."}, "notes": ["The least direct gap is taken within one spin.", "Excitations within a partly filled d shell can absorb light far below this gap.", "Coordinates of k are in the reciprocal axes of the conventional cell.", "The remaining notes are on the crystal's structure and ground state.", "r²SCAN+U can choose the wrong magnetic order, or give one to a crystal that really has none."], "structure": {"cell": {"a": 5.246, "b": 5.579, "c": 9.141, "beta": 124.71}, "sites": [["Y", "4e", 0.2298, 0.0713, 0.7487], ["Zn", "2a", 0, 0, 0], ["Mn", "2d", 0.5, 0, 0.5], ["O", "4e", 0.1518, 0.184, 0.4478], ["O", "4e", 0.2627, 0.7095, 0.4416], ["O", "4e", 0.3685, 0.0381, 0.2599]], "relaxed_in": "r²SCAN+U (U = 1.7 eV on Mn)", "starting_structure": "a calculated one from the Alexandria database"}, "values": {"band_gap_eV": 3.55, "gap_type": "indirect", "valence_top_at": "zone-boundary point k = (0.5, 0, 0)", "conduction_bottom_at": "zone-boundary point k = (0.5, 0.5, −0.5)", "least_direct_gap_eV": 3.75, "least_direct_gap_at": "zone-boundary point k = (0.5, 0.5, −0.5)", "sizes_of_the_largest_moments_within_atomic_spheres_μB": {"Mn": 2.63}}, "ground_state": {"method": "r²SCAN+U", "program": "dft", "energy_above_hull_meV_per_atom": 0, "band_gap_eV": 2.45, "magnetic_order": "ferromagnetic"}, "notes_on_the_results": {"notes": ["Both edges belong to the majority spin."]}, "run_times": {"this_property": ["HSE06 single point with band energies (20 atoms, 36 k-points, bands at 7 k-points, spin-polarised): 59 s on 16 vCPUs (AMD EPYC)."]}}